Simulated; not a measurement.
{"formula": "EuS", "space_group": "Fm-3m", "property": "magnetic ordering temperature, exchange couplings and magnons", "method": {"name": "r²SCAN+U (U = 5.4 eV on Eu) linear response, with a classical Monte Carlo", "program": "The DFT code and UppASD 6.0.2"}, "notes": ["The spins are turned slightly, with all the electrons free to relax, and the energy is mapped on E = −Σ J e·e over pairs of unit vectors, so a positive J favours parallel spins.", "The magnons are from linear spin-wave theory without anisotropy.", "The Curie–Weiss temperature is much rougher than an ordering temperature, and can have the wrong sign where couplings compete.", "A coupling's neighbours are the number of such pairs that an atom of its first site has, on average.", "The remaining notes are on the crystal's structure and ground state.", "r²SCAN can make the volume of a compound of divalent Eu 5% too small."], "caution": "Some of these results are doubtful; see the notes after them.", "values": {"curie_temperature_K": 31, "mean_field_temperature_K": 42, "curie_weiss_temperature_K": 42, "model_keeps_the_order": true, "magnon_bandwidth_meV": 5.3, "spin_wave_stiffness_meV_Å2": 6.8, "exchange_stiffness_pJ_per_m": 0.38, "mean_spins_with_what_they_induce_μB": {"Eu": 7.0}, "chief_couplings": [{"pair": "Eu–Eu", "distance_Å": 4.13, "neighbours": 12, "J_meV": 1.16}, {"pair": "Eu–Eu", "distance_Å": 5.83, "neighbours": 6, "J_meV": -0.53}, {"pair": "Eu–Eu", "distance_Å": 8.25, "neighbours": 12, "J_meV": 0.02}]}, "measured": ["The measured magnetic order is ferromagnetic, down to 4 K, by magnetic measurements (McGuire et al., Journal of Applied Physics, 1963).", "The measured Curie temperature is 16.6 K, on a powder (Passell et al., Physical Review B, 1976).", "The measured Weiss temperature is 19 K (quoted by Zeuner et al., Journal of the American Chemical Society, 2009).", "A real order can be non-collinear, or repeat over a longer distance than any of the few arrangements that are calculated.", "A measured Weiss temperature is the intercept of a fit, and depends on the range that is fitted and on the crystal field as well as on the exchange.", "Measured: Curie temperature 16.5 K (rock-salt, undoped).", "Measured: Curie temperature 16.5 K (rock salt, undoped, insulating).", "Measured: Curie temperature 16.57 K (rock salt).", "Measured: Curie-Weiss temperature 19 K (NaCl type)."], "structure": {"cell": {"a": 5.835}, "sites": [["Eu", "4a", 0, 0, 0], ["S", "4b", 0.5, 0.5, 0.5]], "relaxed_in": "r²SCAN+rVV10", "starting_structure": "a measured one from the Crystallography Open Database"}, "ground_state": {"method": "r²SCAN+rVV10", "program": "dft", "energy_above_hull_meV_per_atom": 0, "magnetic_order": "ferromagnetic"}, "notes_on_the_results": {"notes": ["Europium's couplings are weak, so they can be sensitive to the PAW data, to the U, and to the orbitals on which that acts, which here are orthogonalised pseudo-atomic ones.", "In this calculation it is an insulator, with a gap of 0.50 eV. That is judged on a k-mesh, between whose points so narrow a gap may close.", "All of one atom's couplings add up to: Eu +11.0 meV. The model fades them out between 7 and 14 Å, and each sum is of the faded ones, though the chief couplings are given whole.", "In the model this order is stable against every small turn, so no spiral, canting or other order lies lower.", "The response is on a k-mesh of 512 points, with a smearing of 0.05 eV.", "The remaining notes are on the crystal's structure and ground state.", "Its volume ends 7% smaller than in the measured structure from which it began, which is beyond the usual error.", "r²SCAN puts europium's filled 4f states too high, which often closes a gap, and then makes its magnetic order unreliable. In that functional the crystal's electrons nearly fill whole bands, so the real one may well be a semiconductor.", "r²SCAN+rVV10 can choose the wrong magnetic order in a metal."]}, "run_times": {"this_property": ["r²SCAN+U single point (2 atoms, 7×7×7 k-mesh, spin-polarised, light settings): 5 s on 4 vCPUs (AMD EPYC).", "r²SCAN+U single point with exchange couplings (2 atoms, 8×8×8 k-mesh, spin-polarised): 2.1 min on 4 vCPUs (Intel Xeon).", "UppASD, classical Heisenberg Monte Carlo temperature scan with the model's ground state and spin waves (1 spin and 112 couplings per cell, supercells of some thousands of spins): 85 s on 2 vCPUs (AMD EPYC).", "Together these used 12 vCPU-minutes."]}}